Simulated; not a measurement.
{"film": "amorphous In–Ga–Zn oxide (In:Ga:Zn = 3:1:1)", "defect": "one H in an oxygen vacancy", "series": "Single H atoms in oxygen vacancies in amorphous In–Ga–Zn oxide (In:Ga:Zn = 3:1:1), from site to site", "method": "Plane-wave PAW DFT in our DFT code, at the one k-point (¼, ¼, ¼) and at the film's own fixed lattice. r²SCAN found the structures, with the middle of a smooth cutoff at 330 eV in the searches and then at 540 eV. HSE06, DD-PBE0 and HISS are single points at those structures, at 510 eV. DD-PBE0 has 1/ε∞ = 0.26 of exact exchange, by the film's calculated ε∞, and HISS is a double range-separated hybrid. An even number of electrons was relaxed without spin, and then tested for a lower magnetic state in r²SCAN, but in the hybrids only at saddles with a narrow gap. \"HSE06, relaxed\" is no single point, but has each structure converged again in HSE06. At each charge DFT relaxed starting structures about the site, and for a full shell that stayed there a learned potential proposed more. The lowest form at the site was taken, which needn't be the lowest in the cell. Where hops were searched, it then settled, step by step, into any lower minimum that it reaches with its electrons kept, either over less than 0.2 eV or, if that minimum is no hop away, by a way no higher than its lowest hop. Values are for the settled form unless they say otherwise. Only forms with the H on metal were searched, and a hydroxyl beside trapped electrons may lie lower. Further electrons count as the defect's if a metal within 4.2 Å of the H has a good share of them, so their trap may be a new bond beside it. Some starts at −1 moved metals or an O by 1 to 3 Å to make room for one, and how fast such a form arises is unknown. The learned potential followed up only the first round of those starts, and only where that gave a new or lower form. A formation energy has the Fermi level at the conduction edge, counts O from ½O₂ and H from ½H₂ at rest, and has Kumagai and Oba's correction for a charge's images. A level (q/q′) is the Fermi level at which those charges tie. Levels are counted from the same method's conduction edge in the perfect cell, with its atoms at rest, so a negative one is in the gap and a positive one in the band. That edge is at Γ, from a 2×2×2 mesh. Electrons that spread over more than a quarter of the atoms are the band's, and give no value. Atoms' shares and charges, lengths and harmonic wavenumbers are r²SCAN's. A free energy adds the ideal gas and three modes for each atom that comes or goes, and no other change in the film's vibrations or edges. To see whether the glass itself had relaxed, each full shell's form was undone, with any missing O put back in the best of up to 25 holes. A form one hop away wasn't, and may include such a gain. It's the end of one of the lowest few hops, and others may end lower. In, Ga and Zn count as bonded to O within 2.65, 2.35 and 2.5 Å, and to H within 2.45, 2.2 and 2.25. A bond to O is broken or made if it passes that by 0.15 Å on both sides. Coordinates are in Å from the O, the vacant site, the H or the middle of two H.", "film's_making": "The film is modelled by 8 cubic, periodic and stoichiometric cells of 168 atoms, with no surface and no hydrogen of their own. A learned potential cooled each from a melt, at 10 K/ps from 1,900 to 700 K, at no pressure. r²SCAN relaxed the cells to zero pressure, though a cube keeps a shear stress of about 1 GPa, and aged them: it put a vacancy (neutral, and +2) or a proton at each O, or a hydride beside each metal atom, relaxed, undid that and relaxed again, and kept any form that was over 0.04 eV lower with no O–O or metal–metal bond. A wider search can still find lower ones. A sputtered or ALD film isn't made so, and its structure may differ.", "known_errors": "At 34 sites r²SCAN's search was repeated with twice the effort and another seed. Of their 60 forms, 49 kept their energy within 0.05 eV. Seven came out lower, by up to 0.4 eV (about 30% of r²SCAN's gap), and four higher, by up to 0.75. Forms in five compositions were relaxed again in cells eight times as large, in r²SCAN at the lower cutoff and with no new search. Some bare vacancies then gave their electrons to the band, and fell by 0.4 to 1.5 eV (30% of r²SCAN's gap or more), so the small cell can hold forms that a film wouldn't. They were all three neutral ones whose filled level lay within 0.3 eV of the conduction edge, three of 13 from there to 0.7, and seven of nine at +1 within 0.6, but none of 13 deeper forms. With electrons kept at the defect, 39 levels moved by 0.05 eV (root mean square; 4% of that gap), and 81 formation energies by 0.06, but 20 others, in which more than five atoms move over 0.5 Å, by 0.18 (15%). At the same structures, 16 r²SCAN levels differed in VASP by 0.04 eV, and 40 formation energies by 0.07 (root mean squares; 3 and 5% of the gap). From each method's conduction edge, 29 levels lay on average 0.57 eV higher in r²SCAN than in the RPA with G₀W₀'s edge, and 0.40 higher in HSE06 (19 and 14% of G₀W₀'s gap). DD-PBE0's and HISS's differed from the RPA's by 2 and 5% of it (root mean squares), though their gaps are 17% wider. Those tests were made before starts that rearrange the film were added at −1. With about twice the starts, that form's energy then stayed within 0.05 eV at 11 of 16 sites, fell at two, by up to 0.7 eV (about half of r²SCAN's gap), and rose at three, by up to 0.5. In cells eight times as large, 20 forms with two electrons trapped beside one H were relaxed again too. Five of the nine whose filled level lay over r²SCAN's conduction edge or within 0.3 eV of it gave them to the band, but none of 11 deeper ones. With their electrons kept, their levels moved by 0.05 eV (root mean square; 3% of r²SCAN's gap). ", "lab_check": "We found no measured thermodynamic level or formation energy of this defect in an amorphous film, so those and their trends with composition are unchecked. In crystalline ZnO, r²SCAN makes H on an O site a shallow donor, as is observed. Five of hydrogen's harmonic wavenumbers in crystalline ZnO and In₂O₃ were 5.3% from measured ones in r²SCAN (root mean square, with the stretches' anharmonicity taken out), which just misses our bar of 5%. This defect's two were 8% low and 5% high. HSE06's gap of amorphous InGaZnO₄ is 21% under measured ones, and DD-PBE0's and HISS's are 8 to 9% over.", "cell": {"atoms": "In42 Ga14 Zn14 O98", "side_Å": 13.04, "film's_density_g/cm³": 6.27}, "site": "cell 6, site 152 (In2Zn2), an O that was chosen at random, apart from its cell's others", "that_O_in_the_perfect_film": {"its_metals_(and_how_many_O_each_has)": "Zn at 1.94 Å (4 O), Zn at 1.96 Å (4 O), In at 2.09 Å (6 O), In at 2.29 Å (5 O)", "Bader_charge_e": -1.28, "electron's_potential_energy_over_the_mean_at_O_eV": 0.02, "atoms_within_3.5_Å_xyz": "O 0.00 0.00 0.00; Zn 0.04 -1.83 0.64; Zn -0.74 1.20 1.37; In 1.33 1.39 -0.82; In -1.31 -0.69 -1.75; O -1.69 -2.10 -0.25; O -0.17 0.88 -2.59; O 0.90 2.38 1.27; O -2.17 2.31 0.76; O -1.55 0.40 2.95; O 1.12 -3.14 -0.46; O 1.96 -1.23 -2.48; O 3.31 0.70 -0.33; O -0.09 -2.42 2.46"}, "cell's_gap_eV": {"r²SCAN": 1.22, "HSE06": 2.29, "DD-PBE0": 3.08, "HISS": 3.23, "HSE06, relaxed": 2.36}, "calculated_static_permittivity_in_the_correction": 13.9, "charges": [{"charge": "+1", "starting_structures": "28", "hydrogen_is": "H on metal", "hydrogen": [{"nearest_O_Å": 2.554, "its_metals": "Zn at 1.68 Å (3 O), Zn at 1.82 Å (3 O), In at 2.25 Å (5 O)", "Bader_charge_e": -0.46}], "from_the_chosen_site_Å": 0.71, "film's_change": {"furthest_move": "O by 0.74 Å", "move_over_0.5_Å": "3 O and 1 In", "bonds_broken": "1 In–O", "bonds_made": "1 In–O"}, "atoms_within_3.5_Å_xyz": "H 0.00 0.00 0.00; Zn -0.28 -1.65 0.11; Zn -1.09 1.21 0.80; In 0.95 1.51 -1.38; O 0.52 2.42 0.65; O -2.03 -1.70 -0.71; O -0.69 0.99 -2.53; O 1.13 0.09 2.79; O -0.48 -2.37 1.89; O -1.93 0.44 2.37; O 2.91 0.76 -0.95; In -1.84 -0.68 -2.48; O 0.67 -3.02 -1.00; O -2.48 2.31 0.08", "H's_wavenumbers_cm⁻¹": [1456, 825, 637], "formation_energy_eV": {"r²SCAN": 2.63, "HSE06": 2.6, "DD-PBE0": 2.96, "HISS": 3.23, "HSE06, relaxed": 2.65}, "of_which_the_images'_correction_in_r²SCAN_eV": 0.09, "to_add_for_a_free_energy_eV": {"for its O, against 0.2 bar of O₂": {"100 °C": -0.39}, "for its H, against 0.05 bar of H₂": {"100 °C": 0.3}, "note": "Those two gases can't be in equilibrium together. In H₂, water sets a far lower potential for O, which wasn't calculated."}}, {"charge": "0", "starting_structures": "11, of which 10 gave electrons to the conduction band", "hydrogen_is": "H on metal", "hydrogen": [{"nearest_O_Å": 2.618, "its_metals": "Zn at 1.62 Å (3 O), In at 2.00 Å (5 O)", "Bader_charge_e": -0.45}], "trapped_electrons": {"of_the_highest_filled_level": "Ga with 3 O has 39% (and gains 0.51 e)"}, "from_the_chosen_site_Å": 0.9, "film's_change": {"furthest_move": "Ga by 2.04 Å", "move_over_0.5_Å": "1 Ga, 6 O, 1 In and 1 Zn", "bonds_broken": "2 In–O and 3 Ga–O", "bonds_made": "2 In–O, 2 Ga–O and 1 Zn–O"}, "trapped_electrons'_Kohn–Sham_level_eV": {"r²SCAN": -0.17, "HSE06": -0.62, "DD-PBE0": -1.35, "HISS": -1.17, "HSE06, relaxed": -0.67}, "formation_energy_eV": {"r²SCAN": 5.6, "HSE06": 5.53, "DD-PBE0": 5.57, "HISS": 5.99, "HSE06, relaxed": 5.53}}, {"charge": "−1", "starting_structures": "74, of which 56 gave electrons to the conduction band and 3 went to another place or bonding", "hydrogen_is": "H on metal", "hydrogen": [{"nearest_O_Å": 2.572, "its_metals": "Zn at 1.70 Å (3 O), Zn at 1.81 Å (3 O), In at 2.17 Å (5 O)", "Bader_charge_e": -0.47}], "trapped_electrons": {"of_the_highest_filled_level": "In with 4 O has 20% (and gains 0.70 e), Zn with 3 O has 13% (and gains 0.23 e)", "closest_of_those_metals": "In–Zn at 2.68 Å, against 3.56 in the perfect film"}, "from_the_chosen_site_Å": 0.54, "film's_change": {"furthest_move": "O by 0.76 Å", "move_over_0.5_Å": "2 O and 1 Zn", "bonds_made": "1 In–O"}, "atoms_within_3.5_Å_xyz": "H 0.00 0.00 0.00; Zn -0.14 -1.68 0.20; Zn -0.99 1.17 0.95; In 1.01 1.46 -1.25; O 0.60 2.37 0.79; O -2.04 -2.01 0.02; O -0.48 0.82 -2.72; In -1.66 -1.13 -2.37; O 2.93 0.75 -0.75; O -1.83 0.41 2.49; O -0.20 -2.36 2.03; O 1.26 0.04 2.92; O 0.84 -3.07 -0.84; O -2.38 2.27 0.25", "H's_wavenumbers_cm⁻¹": [1387, 889, 602], "trapped_electrons'_Kohn–Sham_level_eV": {"r²SCAN": 0.24, "HSE06": -0.18, "DD-PBE0": -0.86, "HISS": -0.54, "HSE06, relaxed": -0.42}, "formation_energy_eV": {"r²SCAN": 4.58, "HSE06": 4.31, "DD-PBE0": 4.01, "HISS": 4.44, "HSE06, relaxed": 4.24}, "of_which_the_images'_correction_in_r²SCAN_eV": 0.06, "to_add_for_a_free_energy_eV": {"for its O, against 0.2 bar of O₂": {"100 °C": -0.39}, "for its H, against 0.05 bar of H₂": {"100 °C": 0.29}, "note": "Those two gases can't be in equilibrium together. In H₂, water sets a far lower potential for O, which wasn't calculated."}}], "level_(+1/−1)_from_the_conduction_edge_eV": {"r²SCAN": 0.97, "HSE06": 0.85, "DD-PBE0": 0.52, "HISS": 0.61, "HSE06, relaxed": 0.79}, "stable_charge_at_the_conduction_edge,_before_any_hop": {"r²SCAN": "+1", "HSE06": "+1", "DD-PBE0": "+1", "HISS": "+1", "HSE06, relaxed": "+1"}, "those_methods_agree_on_it": true, "formation_energy_of_this_site's_vacancy_with_no_H,_before_any_settling_elsewhere,_by_charge_eV": {"+2": {"r²SCAN": 2.84, "HSE06": 2.95, "DD-PBE0": 3.66, "HISS": 3.98, "HSE06, relaxed": 3.04}, "0": {"r²SCAN": 3.6, "HSE06": 3.3, "DD-PBE0": 3.33, "HISS": 3.65, "HSE06, relaxed": 3.31}}, "energy_of_filling_it_from_H₂,_for_each_H,_with_electrons_at_the_conduction_edge_eV": {"from charge 0 to +1": {"r²SCAN": -0.96, "HSE06": -0.7, "DD-PBE0": -0.37, "HISS": -0.42, "HSE06, relaxed": -0.66}, "from charge +2 to +1": {"r²SCAN": -0.2, "HSE06": -0.34, "DD-PBE0": -0.69, "HISS": -0.76, "HSE06, relaxed": -0.39}}, "notes": ["At charge 0, in r²SCAN, the highest filled level lies over the conduction edge or within 0.6 eV of it, so in a larger cell the band may take its electrons.", "At charge 0, the form given is a separate and much higher structure, and not the lowest charge's form with one electron fewer, so no level is taken from it.", "At charge −1, in r²SCAN and HSE06, the highest filled level lies over the conduction edge or within 0.3 eV of it, so in a larger cell the band may take its electrons."], "note_on_the_runs": "A run of rough relaxations has up to four, with the time of all and the steps of the longest.", "run_times": ["rough r²SCAN relaxations of a search, in our DFT code, 20 runs (168 atoms): 49 to 842 s each on 8 vCPUs (AMD EPYC).", "relaxations with a learned potential, and not DFT, 2 runs (168 atoms): 5 to 8 s each on one shared H100.", "rough r²SCAN relaxations of a search, in our DFT code, 28 runs (168 atoms): 91 to 4,192 s each on 4 vCPUs (AMD EPYC, Intel Xeon).", "r²SCAN relaxation and single point, in our DFT code, 5 runs (168 atoms): 227 to 598 s each on 8 vCPUs (AMD EPYC, Intel Xeon).", "single points in HSE06, DD-PBE0, HISS, with the search for lower states, in our DFT code, 2 runs (168 atoms): 42 to 49 s each on one H200.", "HSE06 relaxation and single point, in our DFT code, 2 runs (168 atoms): 21 to 29 s each on one H200.", "r²SCAN force constants by finite differences, in our DFT code, 3 runs (168 atoms): 252 to 599 s each on 8 vCPUs (AMD EPYC, Intel Xeon).", "single points in HSE06, DD-PBE0, HISS, with the search for lower states, in our DFT code, 2 runs (168 atoms): 52 to 80 s each on one H100.", "HSE06 relaxation and single point, in our DFT code, 2 runs (168 atoms): 24 to 40 s each on one H100.", "the molecule O₂ in each method, in our DFT code (2 atoms): 46 s on one H200.", "the molecule H₂ in each method, in our DFT code (2 atoms): 46 s on one H200.", "single points in r²SCAN, HSE06, DD-PBE0, HISS, with the search for lower states, in our DFT code (168 atoms): 120 s on one H200.", "single points in HSE06, with the search for lower states, in our DFT code (168 atoms): 41 s on one H200."]}